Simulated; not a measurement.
{"formula": "K2AuP", "space_group": "Cmcm", "property": "point defect", "of": {"defect": "K vacancy"}, "method": {"name": "r²SCAN+rVV10 supercell at one k-point, searched from several starting structures in PBEsol, corrected for its size, and set against HSE06's band edges", "program": "VASP 6.6.1, with our DFT code for the band edges and the permittivity, and pydefect 0.10.1 for the correction"}, "notes": ["Charges from +1 to −1 were calculated, in a supercell of 48 atoms whose images lie 9.7 Å apart. There, at one mean-value k-point, away from Γ, VASP relaxed six defect structures with PBEsol, and then, with r²SCAN+rVV10, the best at each charge that the defect held. A relaxation stops, often at its first step in the second functional, once it is predicted to gain under 4 meV more in the first or 8 meV in the second, and that gain is counted. One that runs out of steps may have up to 50 meV left. The size correction (after Kumagai and Oba) uses a static permittivity of 7.5 to 15.5 by axis.", "The remaining notes are on the crystal's structure and ground state.", "The gap in r²SCAN+rVV10 is typically 20 to 30% too narrow, by our tests."], "caution": "Some of these results are doubtful; see the notes after them.", "values": {"host_band_gap_eV": 1.49, "stable_charges": [0, -1], "further_charges_may_be_stable": true, "transition_levels": [{"charges": "0/-1", "above_valence_band_eV": null, "below_conduction_band_eV": null}], "formation_energy_with_fermi_level_at_valence_band_top_eV": {"0": null, "-1": 1.18}, "formation_energy_with_fermi_level_in_mid_gap_eV": 0.44, "growth_for_these_energies": {"favours_the_defect": "most", "chemical_potentials_from_elements_at_0_K_eV": {"K": -0.72}, "in_equilibrium_with": ["solid K₃Au₃P₂ (structure by analogy)", "solid K₂P₃ from the Materials Project"]}, "opposite_growth": {"chemical_potentials_from_elements_at_0_K_eV": {"K": 0.0}, "in_equilibrium_with": ["elemental K"], "adds_to_formation_energy_eV": 0.72}}, "structure": {"cell": {"a": 9.68, "b": 7.396, "c": 6.086}, "sites": [["K", "8g", 0.1716, 0.3541, 0.25], ["Au", "4a", 0, 0, 0], ["P", "4c", 0, 0.7485, 0.25]], "relaxed_in": "r²SCAN+rVV10", "starting_structure": "a measured one from the Crystallography Open Database"}, "ground_state": {"method": "r²SCAN+rVV10", "program": "our DFT code", "energy_above_hull_meV_per_atom": 0, "magnetic_order": "none"}, "notes_on_the_results": {"notes": ["Aligned by the mean electrostatic potential, HSE06's valence-band top lies 0.30 eV below r²SCAN+rVV10's, and its conduction-band bottom 0.08 eV above r²SCAN+rVV10's, whose gap is 1.11 eV with the supercell's settings. These values leave out spin–orbit coupling, which narrows the ground state's gap by 0.10 eV. Unless it is said below, a deep level stays put while those edges move, so its depth changes by that edge's shift.", "The level (0/−1) isn't settled: at a charge of 0, the search for a trapped hole found only one that has at most a quarter of its orbital on any one atom, and whose depth this method can't give. Such a carrier can still be a small polaron that one atom shares with its neighbours. By r²SCAN or r²SCAN+rVV10, with the self-interaction taken out, most that we examined had over two thirds of their orbital on seven atoms. It isn't known whether the defect can turn positive.", "At a charge of −1, its 4 nearest P (at first 3.27 to 3.55 Å away) move about 0.15 Å outwards, its 5 nearest K (at first 3.32 to 3.73 Å away) move by 0.3 to 0.6 Å inwards, and its 4 nearest Au (at first 3.45 to 3.69 Å away) move about 0.1 Å outwards.", "These further numbers aren't settled. At a charge of 0 the search for a trapped hole found one that is bound by 0.35 eV, but only 20% of it lies on its leading atom. The distortion that traps the hole costs 0.23 eV, so that its light would peak at 0.91 eV.", "These numbers aren't settled, and are only for information. With the Fermi level at the valence-band top, the formation energy came out at 0.99 eV or less at a charge of 0. A bound isn't a run's energy, but that of the next charge with a weakly bound carrier added.", "With the Fermi level less than 0.31 eV below the conduction-band bottom its energy is below zero, so it would form until it had pushed the Fermi level back."], "on_the_method": {"known_error": "This sort of defect wasn't checked systematically, but donors' levels deeper than 0.1 eV were 0.4 eV from measured ones on average, and anion vacancies' 0.6 eV; formation energies were 0.5 eV off for Schottky and Frenkel pairs, nearly all in halides, and a like calculation of neutral oxygen vacancies was 0.8 eV off."}}, "run_times": {"this_property": ["Our DFT code, r²SCAN single point, 2 runs (8 atoms): 8 s (48 k-points) and 9 s (180 k-points) on 4 vCPUs (AMD EPYC).", "Our DFT code, r²SCAN single point with band energies, 2 runs (8 atoms, 48 k-points): 8 s (bands at 8 k-points) and 9 s (bands at 70 k-points) on 4 vCPUs (AMD EPYC).", "Our DFT code, HSE06 single point with band energies (8 atoms, 105 k-points, bands at 1 k-point): 71 s on 16 vCPUs (AMD EPYC).", "Our DFT code, r²SCAN single point with band energies (8 atoms, 105 k-points, bands at 4 k-points): 8 s on 4 vCPUs (AMD EPYC).", "Our DFT code, r²SCAN DFPT Γ-point phonons, permittivity and Born charges with their ground state (8 atoms, 5×5×5 k-mesh, further k-points of its own for the field's response): 44 s on 16 vCPUs (AMD EPYC).", "pydefect, finite-size charge corrections, 12 runs: 2 to 4 s each on 4 vCPUs (AMD EPYC), summing to 31 s.", "Its runs, timed or not, include those on the perfect crystal, and any on an element, but not those behind its hull of competing phases."]}}